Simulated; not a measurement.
{"formula": "Mg2InSbO6", "space_group": "R3", "property": "dielectric response", "method": {"name": "r²SCAN perturbation theory, at 0 K", "program": "dft", "known_error": "In our tests against measurements, in r²SCAN, electronic permittivities of main-group and closed-shell compounds were typically 4% too high (65 crystals), and static ones under 20 were 4% off (85, mostly measured at room temperature)."}, "notes": ["The indices and the reflectance, at normal incidence, hold well below the gap and above the vibrations, and the polarisability is by Clausius and Mossotti's relation. A single permittivity is a mean over directions, and the single index and the reflectance follow from the mean electronic permittivity. The principal indices are listed lowest first, and the birefringence is their spread.", "Tensors have x along a and y in the plane of a and b, and a Born tensor is that of the atom at its site's listed position, with a row for each direction of the field. An element's sites are numbered in the structure's order.", "The listed frequencies are harmonic, at Γ and transverse, with each degenerate set given once. Stability away from Γ wasn't calculated.", "The static permittivity is for a cell that keeps its shape, so it leaves out any part from a piezoelectric strain.", "The values leave out spin–orbit coupling.", "The remaining notes are on the crystal's structure and ground state.", "The gap in r²SCAN is typically 20 to 30% too narrow, by our tests."], "values": {"static_permittivity": 10.5, "electronic_permittivity": 3.71, "ionic_permittivity": 6.81, "refractive_index": 1.93, "principal_refractive_indices": [1.921, 1.928, 1.928], "birefringence": 0.007, "reflectance_below_the_gap": 0.1, "electronic_polarisability_Å3_per_formula_unit": 12.7, "static_permittivity_tensor": [[9.55, 0, 0], [0, 9.55, 0], [0, 0, 12.5]], "electronic_permittivity_tensor": [[3.72, 0, 0], [0, 3.72, 0], [0, 0, 3.69]], "born_charges_e": [{"site": "Mg1", "mean": 2.02, "tensor": [[2.14, -0.14, 0], [0.14, 2.14, 0], [0, 0, 1.78]]}, {"site": "Mg2", "mean": 2.1, "tensor": [[2.06, 0.2, 0], [-0.2, 2.06, 0], [0, 0, 2.17]]}, {"site": "In", "mean": 3.48, "tensor": [[3.43, -0.41, 0], [0.41, 3.43, 0], [0, 0, 3.57]]}, {"site": "Sb", "mean": 4.6, "tensor": [[4.57, 0.57, 0], [-0.57, 4.57, 0], [0, 0, 4.65]]}, {"site": "O1", "mean": -2.03, "tensor": [[-1.82, 0.08, -0.03], [0.19, -2.23, -0.51], [-0.09, -0.49, -2.03]]}, {"site": "O2", "mean": -2.04, "tensor": [[-1.83, 0.05, 0.19], [0.09, -2.27, -0.47], [0.27, -0.57, -2.03]]}], "infrared_active_frequencies_cm-1": [170, 203, 261, 280, 292, 305, 316, 380, 380, 417, 429, 439, 494, 530, 546, 607, 651, 701], "permittivity_that_each_adds": [0.57, 0.54, 0.59, 0.35, 0.18, 1.12, 0.11, 0.08, 0.49, 0.01, 0.98, 0.17, 0.94, 0.15, 0.12, 0.22, 0.17, 0.0], "other_optical_frequencies_cm-1": [], "highest_polar_longitudinal_frequency_cm-1": 729}, "structure": {"cell": {"a": 5.248, "c": 14.098}, "sites": [["Mg", "3a", 0, 0, 0], ["Mg", "3a", 0, 0, 0.4945], ["In", "3a", 0, 0, 0.2109], ["Sb", "3a", 0, 0, 0.7011], ["O", "9b", 0.0105, 0.7154, 0.6064], ["O", "9b", 0.0281, 0.345, 0.7673]], "relaxed_in": "r²SCAN", "starting_structure": "a calculated one, made by putting other elements into a structure from the Materials Project or the Crystallography Open Database and relaxing it with the learned potential PET-OMat"}, "ground_state": {"method": "r²SCAN", "program": "dft", "energy_above_hull_meV_per_atom": 0, "magnetic_order": "none"}, "notes_on_the_results": {"notes": ["Of the 6.81 that the ions add to the mean permittivity, 1.12 comes from the vibration at 305 cm⁻¹ (kinetic energy 65% Mg and 35% O), 0.98 from that at 429 cm⁻¹ (70% O and 28% Mg) and 0.94 from that at 494 cm⁻¹ (86% O and 10% Mg). The lowest vibration that adds 0.1 or more is at 170 cm⁻¹ (57% In, 18% Sb, 13% Mg and 12% O), and adds 0.57. The polar vibrations' mean frequency, weighted by what each adds and taken over inverse squares, is 297 cm⁻¹.", "The lowest optical vibration's kinetic energy is 57% In, 18% Sb, 13% Mg and 12% O, and the highest one's 100% O."]}, "run_times": {"this_property": ["r²SCAN DFPT Γ-point phonons, permittivity and Born charges with their ground state (10 atoms, 98 k-points, further k-points of its own for the field's response): 14 s on 16 vCPUs (AMD EPYC)."]}}